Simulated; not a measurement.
{"series": "on AlN(10-10), with one NH₂ on each top Al and one H on each top N: first a precursor of Al binds at N–H and loses Me as CH₄; and in this step the radical NH₂ takes a hydrogen from the grafted group's Me", "what_changes": "the rest of the precursor", "about": "These values are gathered from the members' own records, and the series may have further members that aren't given here. A pair of members is compared in the methods that have both. The methods disagree on it if two put it in opposite orders, each by more than any stated margin, and it's otherwise too close to tell if one is within that margin. Signs are counted likewise. A percentage is null where the mean size is within the margin. Agreement between methods doesn't show that they're right.", "quantities": [{"quantity": "the barrier from the lowest earlier minimum on the surface to the saddle, in eV", "methods_and_checks": ["Plane-wave PAW DFT on slabs in VASP 6.6.1, with no zero-point terms. A learned potential proposed the structures, r²SCAN+rVV10 converged them, and any other method is a single point on those. This sort of step hasn't been checked against measurements. Where 17 of our saddles' energies from the gas were set against experiments, mostly for small molecules on silicon and metals, r²SCAN+rVV10 was off by 0.38 eV on average (70% of their mean size), and too low in 16. On the same structures the error was 0.30 eV (55%) in rev-vdW-DF2, 0.28 eV (51%) in RPBE. These checks, and any counts of repeated searches, are from calculations in our DFT code, another code. On our DFT code's structures for 81 cases, VASP's barriers and energies differed from that code's by a mean 0.016 eV in r²SCAN+rVV10 (1.4% of their mean size), by 0.009 eV or less in HSE06-D3(BJ) and RPBE (under 1%), and by 0.031 eV in rev-vdW-DF2 (3%). In the 38 quickest of 64 cases that were repeated whole, r²SCAN+rVV10's values differed by a median 0.013 eV (1%). But three of those searches ended with another path or site, and had values up to fourfold, or 1.5 eV, apart. RPBE has no dispersion term, so can put a state that dispersion binds, as it does a large adsorbed molecule, far too high. The methods' agreement is therefore also counted without it."], "members": [{"member": "AlMe₂(OiPr) monomer", "note": "Its radical was aimed by rule, with no wider search. Its adsorption energy and barrier count from a deeper well that another case found, whereas most aimed steps' count from their own path's start.", "r²SCAN+rVV10": 0.36, "HSE06-D3(BJ)": 0.39, "rev-vdW-DF2": 0.27, "RPBE": 0.16}, {"member": "AlMe₂Cl monomer", "note": "Its radical was aimed by rule, with no wider search.", "r²SCAN+rVV10": 0.14, "HSE06-D3(BJ)": 0.2, "rev-vdW-DF2": 0.04, "RPBE": 0.15}, {"member": "AlMe₃ monomer", "note": "Its radical was aimed by rule, with no wider search. Its adsorption energy and barrier count from a deeper well that another case found, whereas most aimed steps' count from their own path's start.", "r²SCAN+rVV10": 0.32, "HSE06-D3(BJ)": 0.39, "rev-vdW-DF2": 0.2, "RPBE": 0.12}], "agreement": {"margin": 0.03, "all methods but RPBE": {"on_each_member's_sign": {"agree": 3, "disagree": 0}, "on_each_pair's_order": {"agree": 2, "disagree": 0, "too_close_to_tell": 1}}, "all methods": {"on_each_member's_sign": {"agree": 3, "disagree": 0}, "on_each_pair's_order": {"agree": 0, "disagree": 0, "too_close_to_tell": 3}}, "HSE06-D3(BJ) against r²SCAN+rVV10": {"on_each_member's_sign": {"agree": 3, "disagree": 0}, "on_each_pair's_order": {"agree": 2, "disagree": 0, "too_close_to_tell": 1}, "mean_difference": 0.0533, "mean_absolute_difference_as_percent_of_the_mean_size": 19.5, "mean_absolute_difference_in_changes_between_members_as_percent_of_their_mean_size": 18.2}, "rev-vdW-DF2 against r²SCAN+rVV10": {"on_each_member's_sign": {"agree": 3, "disagree": 0}, "on_each_pair's_order": {"agree": 3, "disagree": 0}, "mean_difference": -0.103, "mean_absolute_difference_as_percent_of_the_mean_size": 37.8, "mean_absolute_difference_in_changes_between_members_as_percent_of_their_mean_size": 13.6}, "RPBE against r²SCAN+rVV10": {"on_each_member's_sign": {"agree": 3, "disagree": 0}, "on_each_pair's_order": {"agree": 1, "disagree": 0, "too_close_to_tell": 2}, "mean_difference": -0.13, "mean_absolute_difference_as_percent_of_the_mean_size": 50.0, "mean_absolute_difference_in_changes_between_members_as_percent_of_their_mean_size": 95.5}}}, {"quantity": "the largest rise on the whole way from the reactants to the products, any desorption included, in eV", "methods_and_checks": ["Plane-wave PAW DFT on slabs in VASP 6.6.1, with no zero-point terms. A learned potential proposed the structures, r²SCAN+rVV10 converged them, and any other method is a single point on those. This sort of step hasn't been checked against measurements. Where 17 of our saddles' energies from the gas were set against experiments, mostly for small molecules on silicon and metals, r²SCAN+rVV10 was off by 0.38 eV on average (70% of their mean size), and too low in 16. On the same structures the error was 0.30 eV (55%) in rev-vdW-DF2, 0.28 eV (51%) in RPBE. These checks, and any counts of repeated searches, are from calculations in our DFT code, another code. On our DFT code's structures for 81 cases, VASP's barriers and energies differed from that code's by a mean 0.016 eV in r²SCAN+rVV10 (1.4% of their mean size), by 0.009 eV or less in HSE06-D3(BJ) and RPBE (under 1%), and by 0.031 eV in rev-vdW-DF2 (3%). In the 38 quickest of 64 cases that were repeated whole, r²SCAN+rVV10's values differed by a median 0.013 eV (1%). But three of those searches ended with another path or site, and had values up to fourfold, or 1.5 eV, apart. RPBE has no dispersion term, so can put a state that dispersion binds, as it does a large adsorbed molecule, far too high. The methods' agreement is therefore also counted without it."], "members": [{"member": "AlMe₂(OiPr) monomer", "note": "Its radical was aimed by rule, with no wider search. Its adsorption energy and barrier count from a deeper well that another case found, whereas most aimed steps' count from their own path's start.", "r²SCAN+rVV10": 0.36, "HSE06-D3(BJ)": 0.39, "rev-vdW-DF2": 0.27, "RPBE": 0.16}, {"member": "AlMe₂Cl monomer", "note": "Its radical was aimed by rule, with no wider search.", "r²SCAN+rVV10": 0.28, "HSE06-D3(BJ)": 0.27, "rev-vdW-DF2": 0.25, "RPBE": 0.15}, {"member": "AlMe₃ monomer", "note": "Its radical was aimed by rule, with no wider search. Its adsorption energy and barrier count from a deeper well that another case found, whereas most aimed steps' count from their own path's start.", "r²SCAN+rVV10": 0.32, "HSE06-D3(BJ)": 0.39, "rev-vdW-DF2": 0.2, "RPBE": 0.12}], "agreement": {"margin": 0.03, "all methods but RPBE": {"on_each_member's_sign": {"agree": 3, "disagree": 0}, "on_each_pair's_order": {"agree": 0, "disagree": 1, "too_close_to_tell": 2}}, "all methods": {"on_each_member's_sign": {"agree": 3, "disagree": 0}, "on_each_pair's_order": {"agree": 0, "disagree": 1, "too_close_to_tell": 2}}, "HSE06-D3(BJ) against r²SCAN+rVV10": {"on_each_member's_sign": {"agree": 3, "disagree": 0}, "on_each_pair's_order": {"agree": 2, "disagree": 0, "too_close_to_tell": 1}, "mean_difference": 0.03, "mean_absolute_difference_as_percent_of_the_mean_size": 11.5, "mean_absolute_difference_in_changes_between_members_as_percent_of_their_mean_size": 100.0}, "rev-vdW-DF2 against r²SCAN+rVV10": {"on_each_member's_sign": {"agree": 3, "disagree": 0}, "on_each_pair's_order": {"agree": 1, "disagree": 1, "too_close_to_tell": 1}, "mean_difference": -0.08, "mean_absolute_difference_as_percent_of_the_mean_size": 25.0, "mean_absolute_difference_in_changes_between_members_as_percent_of_their_mean_size": 112.5}, "RPBE against r²SCAN+rVV10": {"on_each_member's_sign": {"agree": 3, "disagree": 0}, "on_each_pair's_order": {"agree": 1, "disagree": 0, "too_close_to_tell": 2}, "mean_difference": -0.177, "mean_absolute_difference_as_percent_of_the_mean_size": 55.2, "mean_absolute_difference_in_changes_between_members_as_percent_of_their_mean_size": 87.5}}}, {"quantity": "the saddle's energy from the gas, in eV", "methods_and_checks": ["Plane-wave PAW DFT on slabs in VASP 6.6.1, with no zero-point terms. A learned potential proposed the structures, r²SCAN+rVV10 converged them, and any other method is a single point on those. This sort of step hasn't been checked against measurements. Where 17 of our saddles' energies from the gas were set against experiments, mostly for small molecules on silicon and metals, r²SCAN+rVV10 was off by 0.38 eV on average (70% of their mean size), and too low in 16. On the same structures the error was 0.30 eV (55%) in rev-vdW-DF2, 0.28 eV (51%) in RPBE. These checks, and any counts of repeated searches, are from calculations in our DFT code, another code. On our DFT code's structures for 81 cases, VASP's barriers and energies differed from that code's by a mean 0.016 eV in r²SCAN+rVV10 (1.4% of their mean size), by 0.009 eV or less in HSE06-D3(BJ) and RPBE (under 1%), and by 0.031 eV in rev-vdW-DF2 (3%). In the 38 quickest of 64 cases that were repeated whole, r²SCAN+rVV10's values differed by a median 0.013 eV (1%). But three of those searches ended with another path or site, and had values up to fourfold, or 1.5 eV, apart. RPBE has no dispersion term, so can put a state that dispersion binds, as it does a large adsorbed molecule, far too high. The methods' agreement is therefore also counted without it."], "members": [{"member": "AlMe₂(OiPr) monomer", "note": "Its radical was aimed by rule, with no wider search. Its adsorption energy and barrier count from a deeper well that another case found, whereas most aimed steps' count from their own path's start.", "r²SCAN+rVV10": -0.06, "HSE06-D3(BJ)": 0.03, "rev-vdW-DF2": -0.19, "RPBE": 0.17}, {"member": "AlMe₂Cl monomer", "note": "Its radical was aimed by rule, with no wider search.", "r²SCAN+rVV10": -0.09, "HSE06-D3(BJ)": 0.0, "rev-vdW-DF2": -0.21, "RPBE": 0.14}, {"member": "AlMe₃ monomer", "note": "Its radical was aimed by rule, with no wider search. Its adsorption energy and barrier count from a deeper well that another case found, whereas most aimed steps' count from their own path's start.", "r²SCAN+rVV10": -0.06, "HSE06-D3(BJ)": 0.03, "rev-vdW-DF2": -0.18, "RPBE": 0.13}], "agreement": {"margin": 0.03, "all methods but RPBE": {"on_each_member's_sign": {"agree": 0, "disagree": 0, "too_close_to_tell": 3}, "on_each_pair's_order": {"agree": 0, "disagree": 0, "too_close_to_tell": 3}}, "all methods": {"on_each_member's_sign": {"agree": 0, "disagree": 3}, "on_each_pair's_order": {"agree": 0, "disagree": 0, "too_close_to_tell": 3}}, "HSE06-D3(BJ) against r²SCAN+rVV10": {"on_each_member's_sign": {"agree": 0, "disagree": 0, "too_close_to_tell": 3}, "on_each_pair's_order": {"agree": 0, "disagree": 0, "too_close_to_tell": 3}, "mean_difference": 0.09, "mean_absolute_difference_as_percent_of_the_mean_size": 128.6, "mean_absolute_difference_in_changes_between_members_as_percent_of_their_mean_size": null}, "rev-vdW-DF2 against r²SCAN+rVV10": {"on_each_member's_sign": {"agree": 3, "disagree": 0}, "on_each_pair's_order": {"agree": 0, "disagree": 0, "too_close_to_tell": 3}, "mean_difference": -0.123, "mean_absolute_difference_as_percent_of_the_mean_size": 176.2, "mean_absolute_difference_in_changes_between_members_as_percent_of_their_mean_size": null}, "RPBE against r²SCAN+rVV10": {"on_each_member's_sign": {"agree": 0, "disagree": 3}, "on_each_pair's_order": {"agree": 0, "disagree": 0, "too_close_to_tell": 3}, "mean_difference": 0.217, "mean_absolute_difference_as_percent_of_the_mean_size": 309.5, "mean_absolute_difference_in_changes_between_members_as_percent_of_their_mean_size": null}}}, {"quantity": "the adsorption energy, in eV", "methods_and_checks": ["Plane-wave PAW DFT on slabs in VASP 6.6.1, with no zero-point terms. A learned potential proposed the structures, r²SCAN+rVV10 converged them, and any other method is a single point on those. This sort of step hasn't been checked against measurements. Where 17 of our saddles' energies from the gas were set against experiments, mostly for small molecules on silicon and metals, r²SCAN+rVV10 was off by 0.38 eV on average (70% of their mean size), and too low in 16. On the same structures the error was 0.30 eV (55%) in rev-vdW-DF2, 0.28 eV (51%) in RPBE. These checks, and any counts of repeated searches, are from calculations in our DFT code, another code. On our DFT code's structures for 81 cases, VASP's barriers and energies differed from that code's by a mean 0.016 eV in r²SCAN+rVV10 (1.4% of their mean size), by 0.009 eV or less in HSE06-D3(BJ) and RPBE (under 1%), and by 0.031 eV in rev-vdW-DF2 (3%). In the 38 quickest of 64 cases that were repeated whole, r²SCAN+rVV10's values differed by a median 0.013 eV (1%). But three of those searches ended with another path or site, and had values up to fourfold, or 1.5 eV, apart. RPBE has no dispersion term, so can put a state that dispersion binds, as it does a large adsorbed molecule, far too high. The methods' agreement is therefore also counted without it."], "members": [{"member": "AlMe₂(OiPr) monomer", "note": "Its radical was aimed by rule, with no wider search. Its adsorption energy and barrier count from a deeper well that another case found, whereas most aimed steps' count from their own path's start.", "r²SCAN+rVV10": -0.42, "HSE06-D3(BJ)": -0.36, "rev-vdW-DF2": -0.45, "RPBE": 0.02}, {"member": "AlMe₂Cl monomer", "note": "Its radical was aimed by rule, with no wider search.", "r²SCAN+rVV10": -0.23, "HSE06-D3(BJ)": -0.21, "rev-vdW-DF2": -0.25, "RPBE": -0.01}, {"member": "AlMe₃ monomer", "note": "Its radical was aimed by rule, with no wider search. Its adsorption energy and barrier count from a deeper well that another case found, whereas most aimed steps' count from their own path's start.", "r²SCAN+rVV10": -0.38, "HSE06-D3(BJ)": -0.36, "rev-vdW-DF2": -0.38, "RPBE": 0.02}], "agreement": {"margin": 0.03, "all methods but RPBE": {"on_each_member's_sign": {"agree": 3, "disagree": 0}, "on_each_pair's_order": {"agree": 2, "disagree": 0, "too_close_to_tell": 1}}, "all methods": {"on_each_member's_sign": {"agree": 0, "disagree": 0, "too_close_to_tell": 3}, "on_each_pair's_order": {"agree": 0, "disagree": 0, "too_close_to_tell": 3}}, "HSE06-D3(BJ) against r²SCAN+rVV10": {"on_each_member's_sign": {"agree": 3, "disagree": 0}, "on_each_pair's_order": {"agree": 2, "disagree": 0, "too_close_to_tell": 1}, "mean_difference": 0.0333, "mean_absolute_difference_as_percent_of_the_mean_size": 9.7, "mean_absolute_difference_in_changes_between_members_as_percent_of_their_mean_size": 21.1}, "rev-vdW-DF2 against r²SCAN+rVV10": {"on_each_member's_sign": {"agree": 3, "disagree": 0}, "on_each_pair's_order": {"agree": 3, "disagree": 0}, "mean_difference": -0.0167, "mean_absolute_difference_as_percent_of_the_mean_size": 4.9, "mean_absolute_difference_in_changes_between_members_as_percent_of_their_mean_size": 15.8}, "RPBE against r²SCAN+rVV10": {"on_each_member's_sign": {"agree": 0, "disagree": 0, "too_close_to_tell": 3}, "on_each_pair's_order": {"agree": 0, "disagree": 0, "too_close_to_tell": 3}, "mean_difference": 0.353, "mean_absolute_difference_as_percent_of_the_mean_size": 102.9, "mean_absolute_difference_in_changes_between_members_as_percent_of_their_mean_size": 115.8}}}, {"quantity": "the reaction energy, in eV", "methods_and_checks": ["Plane-wave PAW DFT on slabs in VASP 6.6.1, with no zero-point terms. A learned potential proposed the structures, r²SCAN+rVV10 converged them, and any other method is a single point on those. This sort of step hasn't been checked against measurements. Where 17 of our saddles' energies from the gas were set against experiments, mostly for small molecules on silicon and metals, r²SCAN+rVV10 was off by 0.38 eV on average (70% of their mean size), and too low in 16. On the same structures the error was 0.30 eV (55%) in rev-vdW-DF2, 0.28 eV (51%) in RPBE. These checks, and any counts of repeated searches, are from calculations in our DFT code, another code. On our DFT code's structures for 81 cases, VASP's barriers and energies differed from that code's by a mean 0.016 eV in r²SCAN+rVV10 (1.4% of their mean size), by 0.009 eV or less in HSE06-D3(BJ) and RPBE (under 1%), and by 0.031 eV in rev-vdW-DF2 (3%). In the 38 quickest of 64 cases that were repeated whole, r²SCAN+rVV10's values differed by a median 0.013 eV (1%). But three of those searches ended with another path or site, and had values up to fourfold, or 1.5 eV, apart. RPBE has no dispersion term, so can put a state that dispersion binds, as it does a large adsorbed molecule, far too high. The methods' agreement is therefore also counted without it."], "members": [{"member": "AlMe₂(OiPr) monomer", "note": "Its radical was aimed by rule, with no wider search. Its adsorption energy and barrier count from a deeper well that another case found, whereas most aimed steps' count from their own path's start.", "r²SCAN+rVV10": -0.46, "HSE06-D3(BJ)": -0.46, "rev-vdW-DF2": -0.51, "RPBE": -0.5}, {"member": "AlMe₂Cl monomer", "note": "Its radical was aimed by rule, with no wider search.", "r²SCAN+rVV10": -0.47, "HSE06-D3(BJ)": -0.47, "rev-vdW-DF2": -0.52, "RPBE": -0.5}, {"member": "AlMe₃ monomer", "note": "Its radical was aimed by rule, with no wider search. Its adsorption energy and barrier count from a deeper well that another case found, whereas most aimed steps' count from their own path's start.", "r²SCAN+rVV10": -0.5, "HSE06-D3(BJ)": -0.5, "rev-vdW-DF2": -0.55, "RPBE": -0.53}], "agreement": {"margin": 0.03, "all methods but RPBE": {"on_each_member's_sign": {"agree": 3, "disagree": 0}, "on_each_pair's_order": {"agree": 1, "disagree": 0, "too_close_to_tell": 2}}, "all methods": {"on_each_member's_sign": {"agree": 3, "disagree": 0}, "on_each_pair's_order": {"agree": 0, "disagree": 0, "too_close_to_tell": 3}}, "HSE06-D3(BJ) against r²SCAN+rVV10": {"on_each_member's_sign": {"agree": 3, "disagree": 0}, "on_each_pair's_order": {"agree": 1, "disagree": 0, "too_close_to_tell": 2}, "mean_difference": 0.0, "mean_absolute_difference_as_percent_of_the_mean_size": 0.0, "mean_absolute_difference_in_changes_between_members_as_percent_of_their_mean_size": null}, "rev-vdW-DF2 against r²SCAN+rVV10": {"on_each_member's_sign": {"agree": 3, "disagree": 0}, "on_each_pair's_order": {"agree": 1, "disagree": 0, "too_close_to_tell": 2}, "mean_difference": -0.05, "mean_absolute_difference_as_percent_of_the_mean_size": 10.5, "mean_absolute_difference_in_changes_between_members_as_percent_of_their_mean_size": null}, "RPBE against r²SCAN+rVV10": {"on_each_member's_sign": {"agree": 3, "disagree": 0}, "on_each_pair's_order": {"agree": 0, "disagree": 0, "too_close_to_tell": 3}, "mean_difference": -0.0333, "mean_absolute_difference_as_percent_of_the_mean_size": 7.0, "mean_absolute_difference_in_changes_between_members_as_percent_of_their_mean_size": null}}}]}